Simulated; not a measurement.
{"material": "amorphous SiO₂/largely crystalline HfO₂ with an oxide layer of 50% In and 50% La, at 10.9×10¹⁴ cations/cm²", "family": "thinner and thicker dipole layers between amorphous silica and largely crystalline hafnia", "design": {"dopant": "In", "codopant": "La", "share": 50, "cations": 12}, "added_cations_1e14_per_cm2": {"In": 5.44, "La": 5.44}, "method": "Learned potentials made this structure. NEP89 quenched the two films, and PET-MAD relaxed them, and then, with every mass set to 25 u, melted the middle of the stack at 5000 K, held it at 3200 K for 4.5 ps, cooled it to 1400 K in 9 ps and then to 100 K, and relaxed it. r²SCAN at 500 eV (PAW, Γ point, dipole correction) then relaxed it for up to 12 steps, towards 0.12 eV/Å. Atoms tagged 0 stayed where the potentials put them, and those tagged 2 moved as one body. The undoped stacks' and crystalline oxides' values were calculated beforehand in the DFT code, with the same PAW files. A threshold shift is the vacuum step of a blank, which is the same stack with a layer of HfO₂, less this stack's. The blank's layer has as many cations as this one. What HSE06 adds to the blank is taken from a blank with eight. No cell was tested for whether bonds still join the silica to the hafnia.", "check_against_measurements": "At this dose the method failed its check. With La, Al and Y, mean shifts from the blank were 0.37 V off, where predicting no shift gives 0.29, though the three came out in the measured order. From the stack with no layer, which wasn't the check's zero, they were 0.20 V off. The measured values were interpolated or scaled from other doses, and the other elements and quantities are unchecked at this one. No measured shift was compared for In. Measured with La alone, in other stacks: −55 mV for each 10¹⁴/cm² (Suarez-Segovia et al., IEEE Electron Device Letters), and −0.35 V from a cap of unknown dose (Sato et al., VLSI Symposium 2008).", "limits": "There is no silicon channel, gate metal or fixed charge, and the layer was put at the interface by hand. The potentials have no explicit long-range electrostatics. PET-MAD's energies favour large dipoles more than r²SCAN's do, so it probably exaggerates differences between layers. The slab's free faces can set its gap. The melt's height is fixed by an assumed volume for each oxide, which the added thickness mostly repeats.", "note": "This is one small glass. Its step scatters from glass to glass by 0.6 to 1.2 V, depending on the layer, so only the mean of many is a prediction. A state's shares are as the DFT code divides it among the atoms, and another division would give other shares.", "zero_of_the_shifts": "The blank only adds HfO₂ to HfO₂, which should shift nothing, yet its vacuum step lies 0.41 ± 0.05 V from that of the stack with no layer, for an unknown cause. So the zero of these shifts is unsure by about that much, and those from the blank were mostly more negative than the measured ones.", "threshold_shift_of_all_cells_V": {"mean": -0.712, "standard_error": 0.066, "cells": 126, "mean_from_the_stack_with_no_layer": -0.309}, "r2SCAN": {"vacuum_step_hafnia_less_silica_eV": -1.629, "slab_gap_eV": 3.602, "highest_filled_state_shares": {"O": 0.94, "Si": 0.0, "Hf": 0.01, "La": 0.03, "In": 0.02}, "lowest_empty_state_shares": {"O": 0.58, "Si": 0.02, "Hf": 0.04, "La": 0.07, "In": 0.3}, "threshold_shift_V": -0.318, "largest_force_left_eV_per_angstrom": 0.12, "dopants": {"In": {"effective_coordination_number": 5.13, "oxygen_bond_angstrom": 2.146, "share_of_its_oxygens_on_Si": 0.32, "share_of_its_oxygens_on_Hf": 0.48}, "La": {"effective_coordination_number": 5.36, "oxygen_bond_angstrom": 2.43, "share_of_its_oxygens_on_Si": 0.38, "share_of_its_oxygens_on_Hf": 0.42}}, "Si_O_Si_bridges": 43, "oxygens_on_one_Si": 10, "O_O_bonds": 0}, "structure_from_the_learned_potentials": {"cell_angstrom": [10.5, 10.5, 31.0], "elements": "O O O O O Si O Si O O O O Si O Si O Si O Si O O O O Si O Si Si Si O Si O O O Si O Si Si O Si Si O O Si O O Si O Si O O O O O O O Si Si O O O O Si O O O O O O Si O O Si O O O O Hf O Hf Hf Hf Hf O O O O O O O Hf O O O O O O Hf O Hf Hf O O O O O O Hf O O O O Hf O Hf O O O Hf O Hf O O O O Hf O O O O O Hf Hf Hf O O Hf Hf O O Hf O Hf Hf Hf O La In La O In O In O O O O La O O O In O La O O O O In O O O La La In", "tags": "111010001010100110011111111010010001111111010010001100111010000001000010112111222221212221211121221211112122112121212222221122122212111112112112111111111111111111111111111111", "positions_angstrom": [[4.499, 1.667, 10.658], [2.6, 7.813, 10.292], [6.204, 6.475, 12.198], [7.817, 4.798, 8.251], [0.737, 7.027, 11.871], [1.522, 1.25, 6.5], [5.402, 3.393, 7.994], [4.64, 0.647, 6.632], [9.905, 0.079, 14.472], [2.52, 8.545, 5.68], [4.432, 4.227, 10.1], [1.077, 5.396, 6.981], [4.545, 0.346, 9.722], [9.558, 6.74, 8.212], [8.636, 4.002, 7.095], [9.095, 1.348, 9.501], [2.27, 7.627, 11.899], [3.071, 0.876, 6.386], [10.462, 2.067, 8.854], [0.197, 2.341, 15.363], [2.365, 9.081, 12.689], [7.519, 6.62, 9.986], [2.641, 4.132, 16.336], [10.221, 5.779, 11.707], [0.429, 4.436, 12.298], [2.512, 9.444, 14.292], [0.572, 1.196, 14.246], [1.106, 8.886, 6.398], [0.75, 1.854, 12.763], [4.436, 5.568, 5.999], [0.708, 10.421, 5.938], [0.67, 2.693, 10.2], [4.964, 9.688, 5.998], [10.241, 6.297, 6.793], [1.336, 2.779, 5.895], [6.67, 9.764, 11.601], [5.852, 3.086, 14.122], [7.499, 0.644, 11.54], [5.319, 3.059, 10.908], [8.101, 1.883, 10.709], [3.096, 6.632, 12.905], [9.743, 5.28, 10.231], [2.011, 4.146, 6.527], [9.019, 2.756, 11.714], [1.316, 8.785, 8.024], [4.153, 4.334, 8.479], [5.473, 3.318, 12.517], [5.995, 3.208, 6.47], [0.04, 7.7, 6.015], [4.352, 5.691, 7.62], [8.844, 6.353, 12.395], [5.922, 9.52, 13.004], [7.597, 3.036, 6.364], [9.241, 5.176, 6.126], [3.056, 10.218, 9.571], [0.13, 2.924, 11.729], [7.542, 6.983, 11.559], [9.753, 3.099, 7.836], [7.778, 8.588, 11.542], [5.626, 4.54, 5.605], [3.855, 8.33, 7.919], [4.02, 8.399, 6.289], [4.667, 7.1, 5.553], [5.421, 1.825, 5.866], [1.115, 1.322, 8.045], [5.587, 9.779, 10.38], [2.792, 3.655, 7.88], [5.012, 0.698, 8.216], [2.661, 8.774, 8.942], [3.067, 4.83, 5.485], [6.832, 2.83, 10.303], [8.626, 5.834, 9.181], [3.889, 8.336, 19.718], [5.599, 5.682, 21.825], [2.09, 2.055, 25.514], [2.198, 3.258, 21.256], [3.858, 9.699, 21.327], [7.172, 8.357, 19.391], [7.34, 8.453, 25.086], [2.088, 5.867, 23.991], [0.339, 8.454, 25.089], [0.34, 3.203, 25.089], [7.34, 6.98, 23.698], [9.073, 0.285, 21.918], [0.339, 9.705, 23.504], [0.167, 0.417, 19.791], [0.34, 1.732, 23.699], [5.591, 7.308, 25.513], [0.34, 4.454, 23.506], [5.625, 7.011, 20.064], [9.087, 9.747, 25.46], [2.231, 10.242, 17.495], [2.086, 5.723, 21.856], [3.899, 6.548, 15.823], [9.088, 2.055, 25.512], [3.683, 0.886, 19.973], [3.84, 8.453, 25.09], [7.338, 1.73, 23.698], [5.597, 1.706, 19.631], [5.589, 5.866, 23.991], [7.473, 0.507, 19.696], [4.888, 3.145, 18.313], [1.665, 2.498, 18.311], [7.383, 5.855, 19.923], [2.089, 7.306, 25.515], [9.04, 8.299, 21.2], [5.588, 0.617, 23.988], [9.089, 7.306, 25.514], [5.635, 0.434, 21.69], [2.093, 8.474, 21.526], [3.837, 4.453, 23.508], [0.228, 9.523, 21.376], [7.339, 9.704, 23.503], [2.087, 7.023, 20.079], [3.837, 9.703, 23.505], [0.49, 8.327, 19.548], [2.087, 9.748, 25.463], [2.089, 0.618, 23.989], [0.34, 6.981, 23.7], [9.089, 0.618, 23.988], [5.589, 2.057, 25.513], [5.589, 4.498, 25.465], [5.449, 6.516, 18.029], [7.47, 3.004, 19.904], [7.339, 3.202, 25.089], [3.84, 1.731, 23.7], [7.422, 6.824, 15.556], [3.839, 6.979, 23.702], [7.337, 4.454, 23.506], [2.086, 4.498, 25.466], [7.211, 4.414, 21.321], [9.09, 5.867, 23.99], [7.388, 9.627, 21.318], [10.314, 2.934, 20.285], [3.831, 5.658, 19.919], [1.776, 1.686, 20.102], [3.85, 4.383, 21.459], [9.089, 4.496, 25.462], [1.981, 0.431, 21.844], [8.989, 1.89, 19.166], [5.59, 9.748, 25.462], [0.391, 4.498, 21.388], [9.151, 7.164, 19.29], [3.839, 3.202, 25.09], [1.638, 8.364, 15.145], [3.356, 1.839, 16.822], [0.341, 9.763, 17.92], [3.734, 8.508, 17.281], [4.038, 9.425, 14.947], [8.688, 1.416, 15.688], [0.316, 5.847, 19.926], [2.163, 6.208, 14.8], [9.13, 5.829, 17.779], [2.033, 0.497, 14.553], [5.364, 3.164, 21.198], [7.181, 2.104, 14.348], [9.382, 7.756, 15.26], [9.046, 5.145, 21.892], [0.241, 5.846, 15.281], [5.432, 0.343, 17.959], [7.322, 9.785, 17.823], [7.332, 10.084, 15.768], [7.121, 5.001, 17.114], [8.701, 2.995, 17.42], [5.646, 8.437, 21.529], [9.184, 0.534, 17.589], [2.303, 6.758, 18.061], [5.772, 0.252, 14.598], [5.97, 4.462, 14.939], [4.714, 2.042, 14.763], [9.226, 8.431, 17.6], [5.519, 6.946, 14.206], [0.369, 4.252, 17.053], [3.796, 5.218, 17.654]]}, "structure_after_r2SCAN": {"cell_angstrom": [10.5, 10.5, 31.0], "elements": "O O O O O Si O Si O O O O Si O Si O Si O Si O O O O Si O Si Si Si O Si O O O Si O Si Si O Si Si O O Si O O Si O Si O O O O O O O Si Si O O O O Si O O O O O O Si O O Si O O O O Hf O Hf Hf Hf Hf O O O O O O O Hf O O O O O O Hf O Hf Hf O O O O O O Hf O O O O Hf O Hf O O O Hf O Hf O O O O Hf O O O O O Hf Hf Hf O O Hf Hf O O Hf O Hf Hf Hf O La In La O In O In O O O O La O O O In O La O O O O In O O O La La In", "tags": "111010001010100110011111111010010001111111010010001100111010000001000010112111222221212221211121221211112122112121212222221122122212111112112112111111111111111111111111111111", "positions_angstrom": [[4.457, 1.638, 10.649], [2.497, 7.77, 10.224], [6.026, 6.441, 12.042], [7.817, 4.798, 8.251], [0.474, 7.104, 11.744], [1.522, 1.25, 6.5], [5.402, 3.393, 7.994], [4.64, 0.647, 6.632], [9.534, 0.152, 14.304], [2.52, 8.545, 5.68], [4.375, 4.236, 10.077], [1.077, 5.396, 6.981], [4.547, 0.328, 9.706], [9.558, 6.74, 8.212], [8.636, 4.002, 7.095], [9.091, 1.352, 9.503], [2.012, 7.661, 11.776], [3.071, 0.876, 6.386], [10.462, 2.067, 8.854], [-0.143, 2.388, 15.223], [2.054, 9.145, 12.498], [7.554, 6.725, 9.938], [2.087, 4.371, 15.94], [10.062, 5.776, 11.713], [0.342, 4.48, 12.317], [2.142, 9.494, 14.096], [0.23, 1.236, 14.124], [1.106, 8.886, 6.398], [0.564, 1.861, 12.665], [4.436, 5.568, 5.999], [0.708, 10.421, 5.938], [0.645, 2.756, 10.177], [4.964, 9.688, 5.998], [10.241, 6.297, 6.793], [1.336, 2.779, 5.895], [6.613, 9.784, 11.586], [5.468, 3.211, 14.005], [7.502, 0.63, 11.531], [5.242, 3.055, 10.845], [8.051, 1.883, 10.677], [2.792, 6.657, 12.781], [9.675, 5.222, 10.24], [2.011, 4.146, 6.527], [8.919, 2.848, 11.642], [1.316, 8.785, 8.024], [4.153, 4.334, 8.479], [5.262, 3.441, 12.404], [5.995, 3.208, 6.47], [0.04, 7.7, 6.015], [4.352, 5.691, 7.62], [8.658, 6.272, 12.384], [5.672, 9.607, 12.875], [7.597, 3.036, 6.364], [9.241, 5.176, 6.126], [3.061, 10.192, 9.6], [0.032, 2.995, 11.67], [7.407, 6.96, 11.526], [9.753, 3.099, 7.836], [7.672, 8.56, 11.71], [5.626, 4.54, 5.605], [3.855, 8.33, 7.919], [4.02, 8.399, 6.289], [4.667, 7.1, 5.553], [5.421, 1.825, 5.866], [1.115, 1.322, 8.045], [5.639, 9.769, 10.28], [2.792, 3.655, 7.88], [5.012, 0.698, 8.216], [2.661, 8.774, 8.942], [3.067, 4.83, 5.485], [6.756, 2.79, 10.273], [8.626, 5.834, 9.181], [3.258, 8.554, 19.424], [4.969, 5.926, 21.498], [1.451, 2.316, 25.174], [1.572, 3.492, 20.979], [3.236, 9.946, 20.998], [6.56, 8.608, 19.109], [6.701, 8.714, 24.747], [1.449, 6.127, 23.652], [-0.3, 8.715, 24.75], [-0.299, 3.463, 24.749], [6.701, 7.24, 23.359], [8.444, 0.569, 21.567], [-0.3, 9.965, 23.165], [-0.404, 0.664, 19.469], [-0.299, 1.992, 23.36], [4.951, 7.568, 25.173], [-0.299, 4.715, 23.167], [5.014, 7.261, 19.766], [8.448, 10.008, 25.12], [1.665, 10.467, 17.254], [1.462, 5.971, 21.524], [3.477, 6.681, 15.602], [8.449, 2.316, 25.173], [3.09, 1.13, 19.648], [3.201, 8.713, 24.75], [6.699, 1.991, 23.359], [4.99, 1.949, 19.283], [4.95, 6.127, 23.651], [6.833, 0.752, 19.372], [4.318, 3.414, 17.97], [1.236, 2.864, 18.056], [6.776, 6.097, 19.606], [1.45, 7.567, 25.176], [8.431, 8.566, 20.89], [4.949, 0.878, 23.649], [8.45, 7.566, 25.175], [5.015, 0.698, 21.369], [1.473, 8.722, 21.218], [3.198, 4.713, 23.168], [-0.381, 9.774, 21.049], [6.7, 9.964, 23.163], [1.48, 7.248, 19.774], [3.198, 9.963, 23.166], [-0.103, 8.557, 19.249], [1.448, 10.008, 25.124], [1.449, 0.878, 23.65], [-0.3, 7.241, 23.36], [8.45, 0.879, 23.648], [4.95, 2.318, 25.174], [4.949, 4.759, 25.126], [4.873, 6.774, 17.778], [6.865, 3.263, 19.563], [6.7, 3.463, 24.75], [3.2, 1.991, 23.36], [6.939, 6.98, 15.289], [3.2, 7.24, 23.363], [6.698, 4.714, 23.166], [1.447, 4.758, 25.126], [6.586, 4.664, 20.984], [8.45, 6.128, 23.65], [6.762, 9.883, 20.993], [9.733, 3.179, 19.933], [3.213, 5.868, 19.596], [1.185, 1.939, 19.79], [3.225, 4.61, 21.135], [8.45, 4.757, 25.123], [1.366, 0.684, 21.519], [8.383, 2.116, 18.886], [4.951, 10.009, 25.123], [-0.232, 4.732, 21.061], [8.565, 7.383, 18.988], [3.2, 3.463, 24.751], [1.279, 8.427, 14.952], [2.77, 2.027, 16.482], [-0.231, 9.966, 17.613], [3.124, 8.641, 16.989], [3.679, 9.483, 14.702], [8.284, 1.548, 15.448], [-0.292, 6.081, 19.62], [1.74, 6.187, 14.615], [8.589, 6.037, 17.514], [1.682, 0.53, 14.434], [4.738, 3.416, 20.835], [6.78, 2.241, 14.218], [8.9, 7.895, 14.968], [8.42, 5.386, 21.554], [-0.248, 6.006, 15.012], [4.852, 0.621, 17.582], [6.739, 9.991, 17.528], [6.911, 10.212, 15.503], [6.572, 5.192, 16.904], [8.197, 3.201, 17.128], [5.016, 8.705, 21.223], [8.615, 0.736, 17.356], [1.677, 6.883, 17.752], [5.322, 0.376, 14.412], [5.486, 4.578, 14.829], [4.276, 2.169, 14.527], [8.652, 8.635, 17.322], [5.064, 7.09, 13.929], [-0.175, 4.491, 16.83], [3.258, 5.377, 17.377]]}, "run_times": ["melt and quench of 2 cells with the learned potential PET-MAD, 64 runs (174 atoms): 2,218 to 4,965 s each on 4 vCPUs (AMD EPYC, Intel Xeon).", "r²SCAN relaxation, 128 runs (174 atoms): 149 to 1,180 s each on 16 vCPUs (AMD EPYC, Intel Xeon).", "HSE06 single point, 4 runs (174 atoms): 470 to 795 s each on 16 vCPUs (AMD EPYC, Intel Xeon)."]}